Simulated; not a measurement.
{"formula": "Ba4Ga3Ge", "space_group": "Pmm2", "property": "relaxed structure and formation energy", "method": {"name": "r²SCAN", "program": "dft", "known_error": "On alloys and other crystals with few anions or none in our tests, it missed measured formation enthalpies by 0.05 eV per atom and volumes by 1.5% on average. Its competing phases and elements may have used any of our builds. Put on one zero, their energies agreed within 0.13 meV per atom in nine of ten, but about one magnetic run in fifty ended in another state."}, "notes": ["A learned potential took the relaxation's first steps, and DFT finished it. No distortion of lower symmetry was looked for, except any that an order of spins or orbitals brings, so the crystal may be unstable against one.", "The hull is built from a list of measured and predicted phases of these elements, in the same method. Most of those were relaxed by a learned potential and then loosely by DFT, which in a few left the potential's cell as it was.", "The states at the Fermi level are averaged over about 0.1 eV.", "A label such as Ba1 counts that element's sites, in the structure's order.", "The formation energy is relative to bcc Ba, α-Ga and diamond Ge.", "Our list of phases has no other structure of this formula, so none was compared."], "caution": "Some of these results are doubtful; see the notes after them.", "structure": {"cell": {"a": 4.46, "b": 4.927, "c": 12.803}, "sites": [["Ba", "1a", 0, 0, 0], ["Ba", "1b", 0, 0.5, 0.495], ["Ba", "1c", 0.5, 0, 0.2684], ["Ba", "1d", 0.5, 0.5, 0.7844], ["Ga", "1a", 0, 0, 0.6956], ["Ga", "1b", 0, 0.5, 0.1948], ["Ga", "1c", 0.5, 0, 0.5835], ["Ge", "1d", 0.5, 0.5, 0.0739]], "relaxed_in": "r²SCAN", "before_relaxation": {"source": "a calculated one from the Alexandria database", "space_group": "Pmm2", "cell": {"a": 4.482, "b": 5.001, "c": 12.693}, "sites": [["Ba", "1a", 0, 0, 0], ["Ba", "1b", 0, 0.5, 0.4966], ["Ba", "1c", 0.5, 0, 0.2751], ["Ba", "1d", 0.5, 0.5, 0.7859], ["Ga", "1a", 0, 0, 0.6938], ["Ga", "1b", 0, 0.5, 0.1976], ["Ga", "1c", 0.5, 0, 0.5884], ["Ge", "1d", 0.5, 0.5, 0.0751]]}}, "values": {"formation_energy_eV_per_atom": -0.532, "energy_above_hull_meV_per_atom": 47, "cohesive_energy_eV_per_atom": 3.1, "band_gap_eV": 0.0, "states_at_fermi_level_per_eV_per_atom": 0.36, "unenhanced_sommerfeld_coefficient_mJ_per_K2_per_mol_of_atoms": 0.85, "density_g_per_cm3": 4.91, "volume_Å3_per_atom": 35.17, "magnetic_order": "antiferromagnetic", "kind_of_order_is_decided_in_this_method": true, "net_moment_μB_per_formula_unit": 0.0, "dimensions_of_bonding": 3, "is_polar": true, "nearest_neighbours_Å": {"Ga–Ga": 2.65, "Ga–Ge": 2.72, "Ba–Ga": 3.45, "Ba–Ge": 3.45}, "neighbours": {"Ba1": "4 Ge at 3.45 Å, 3 Ga (2 at 3.51 and 1 at 3.90 Å) and 6 Ba (2 at 4.10 and 4 at 4.32 Å)", "Ba2": "7 Ga (4 at 3.51, 2 at 3.56 and 1 at 3.84 Å) and 8 Ba (2 at 4.32, 4 at 4.41 and 2 at 4.46 Å)", "Ba3": "5 Ga (4 at 3.45 and 1 at 4.03 Å), 2 Ge at 3.50 Å and 8 Ba (2 at 4.10, 4 at 4.41 and 2 at 4.46 Å)", "Ba4": "6 Ga (4 at 3.51 and 2 at 3.56 Å), 1 Ge at 3.71 Å and 6 Ba at 4.32 Å", "Ga1": "2 Ga at 2.65 Å (114° apart) and 7 Ba (4 at 3.51, 2 at 3.56 and 1 at 3.90 Å)", "Ga2": "2 Ge at 2.72 Å (110° apart) and 7 Ba (4 at 3.45, 2 at 3.51 and 1 at 3.84 Å)", "Ga3": "2 Ga at 2.65 Å (114° apart) and 7 Ba (4 at 3.51, 2 at 3.56 and 1 at 4.03 Å)", "Ge": "2 Ga at 2.72 Å (110° apart) and 7 Ba (4 at 3.45, 2 at 3.50 and 1 at 3.71 Å)"}, "lowest_mixture_of_other_formulas": [{"formula": "Ba2Ge", "space_group": "Pnma", "share_of_atoms": 0.375, "formation_energy_eV_per_atom": -0.64, "structure_is_from": "the Materials Project"}, {"formula": "Ba5Ga6", "space_group": "P6_3/mcm", "share_of_atoms": 0.344, "formation_energy_eV_per_atom": -0.515, "structure_is_from": "the Materials Project"}, {"formula": "BaGa2", "space_group": "P6/mmm", "share_of_atoms": 0.281, "formation_energy_eV_per_atom": -0.577, "structure_is_from": "the Materials Project"}], "energy_above_that_mixture_meV_per_atom": 47}, "notes_on_the_results": {"notes": ["The relaxed crystal is itself among the listed phases, one from Alexandria.", "Only some starts reach its moments, and DFT often gives such a metal moments that the real one lacks, so this one's may not be real.", "In its magnetic order, a distortion shifts atoms by up to 0.01 Å, which is averaged out in the structure that is given."]}, "run_times": {"relaxation_and_ground_state": ["The learned potential PET-MAD, first guess at the structure, which DFT may not use (8 atoms): 11 s on 4 vCPUs (AMD EPYC).", "r²SCAN single point, 7 runs (8 atoms): from 16 s (120 k-points, light settings) to 56 s (120 k-points, spin-polarised, light settings) on 4 vCPUs, summing to 3.6 min.", "r²SCAN single point, 5 runs (16 atoms, spin-polarised, light settings): from 13 s (72 k-points) to 19 s (60 k-points) on 16 vCPUs (AMD EPYC), summing to 79 s.", "r²SCAN relaxation, 7 runs: from 19 s (8 atoms, 168 k-points, 9 steps) to 54 s (8 atoms, 324 k-points, spin-polarised, 5 steps) on 16 vCPUs (AMD EPYC), summing to 4.6 min.", "r²SCAN single point with band energies (16 atoms, 162 k-points, bands at 138 k-points, spin-polarised): 2.1 min on 16 vCPUs (AMD EPYC).", "Together these used 2.4 vCPU-hours."]}}